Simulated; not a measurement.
{"formula": "Ce2Pt4Si2P", "space_group": "Cm", "property": "electric field gradients and quadrupole couplings", "method": {"name": "r²SCAN", "program": "dft", "known_error": "In our tests on 74 crystals, none a known magnet or with a U, 83 quadrupole couplings lay typically 10% from the measured ones, but small ones can be far off, and in four salts with nearly degenerate d orbitals Fe's Mössbauer splittings were mostly 1.6 to 3 times too large."}, "notes": ["The gradients are for atoms at rest. Vzz is the tensor's principal value of largest size. A site's number counts its element's sites in the structure's order.", "Spin–orbit coupling is left out, which can move the gradients at and beside Ce and Pt. In our tests it moved some heavy elements' by next to nothing, and Bi's in Bi₂Se₃ by over half.", "The gradients are those of the magnetic state, whose order, uneven filling of the orbitals or slight distortion can give a site a gradient or an asymmetry that the structure's symmetry forbids. Where it makes a site's atoms differ, the largest is given.", "The remaining notes are on the crystal's structure and ground state.", "r²SCAN leaves the 4f electron of trivalent Ce at the Fermi level, which can make an insulator a metal. A partly filled 4f shell has several states in r²SCAN, and a calculation can end in one that is up to 0.1 eV per atom above the lowest.", "r²SCAN can give a metal moments that are too large, or that the real one lacks, and can choose the wrong order."], "caution": "Some of these results are doubtful; see the notes after them.", "structure": {"cell": {"a": 19.688, "b": 4.19, "c": 8.415, "beta": 102.34}, "sites": [["Ce", "2a", 0, 0, 0], ["Ce", "2a", 0.0021, 0, 0.5013], ["Ce", "2a", 0.2615, 0, 0.631], ["Ce", "2a", 0.2645, 0, 0.1322], ["Pt", "2a", 0.1333, 0, 0.2958], ["Pt", "2a", 0.1329, 0, 0.8375], ["Pt", "2a", 0.4373, 0, 0.2215], ["Pt", "2a", 0.4368, 0, 0.7159], ["Pt", "2a", 0.6304, 0, 0.0653], ["Pt", "2a", 0.6305, 0, 0.5653], ["Pt", "2a", 0.8258, 0, 0.9128], ["Pt", "2a", 0.8266, 0, 0.4136], ["Si", "2a", 0.5613, 0, 0.2824], ["Si", "2a", 0.5609, 0, 0.7789], ["Si", "2a", 0.7025, 0, 0.3531], ["Si", "2a", 0.702, 0, 0.8493], ["P", "2a", 0.8822, 0, 0.1908], ["P", "2a", 0.8818, 0, 0.6914]], "relaxed_in": "r²SCAN", "starting_structure": "a calculated one, made by putting other elements into a structure from the Materials Project or the Crystallography Open Database and relaxing it with the learned potential PET-OMat"}, "values": {"sites": {"Ce1": {"Vzz_1e21_V_per_m2": null}, "Ce2": {"Vzz_1e21_V_per_m2": null}, "Ce3": {"Vzz_1e21_V_per_m2": null}, "Ce4": {"Vzz_1e21_V_per_m2": null}, "Pt1": {"Vzz_1e21_V_per_m2": null}, "Pt2": {"Vzz_1e21_V_per_m2": null}, "Pt3": {"Vzz_1e21_V_per_m2": null}, "Pt4": {"Vzz_1e21_V_per_m2": null}, "Pt5": {"Vzz_1e21_V_per_m2": null}, "Pt6": {"Vzz_1e21_V_per_m2": null}, "Pt7": {"Vzz_1e21_V_per_m2": null}, "Pt8": {"Vzz_1e21_V_per_m2": null}, "Si1": {"Vzz_1e21_V_per_m2": -0.48, "asymmetry": 0.32}, "Si2": {"Vzz_1e21_V_per_m2": -0.41, "asymmetry": 0.83}, "Si3": {"Vzz_1e21_V_per_m2": null}, "Si4": {"Vzz_1e21_V_per_m2": 0.24, "asymmetry": 0.45}, "P1": {"Vzz_1e21_V_per_m2": 1.4, "asymmetry": 0.38, "Vzz_axis": "at 63° to its shortest bond (to Pt)"}, "P2": {"Vzz_1e21_V_per_m2": 1.49, "asymmetry": 0.14, "Vzz_axis": "at 63° to its shortest bond (to Pt)"}}}, "ground_state": {"method": "r²SCAN", "program": "dft", "energy_above_hull_meV_per_atom": 2, "magnetic_order": "ferrimagnetic", "kind_of_order_is_decided_in_this_method": false}, "notes_on_the_results": {"notes": ["In 10²¹ V/m², Vzz comes out as +4.01 (asymmetry 0.48) at Ce1, −1.38 (asymmetry 0.02) at Ce2, −4.03 (asymmetry 0.94) at Ce3 and +2.27 (asymmetry 0.36) at Ce4. That isn't given as a value, since the f shell may be partly filled, and this calculation can't be relied on for which of its orbitals are filled.", "In 10²¹ V/m², Vzz comes out as +12.5 (asymmetry 0.09) at Pt1, +12.6 (asymmetry 0.15) at Pt2, +43.9 (asymmetry 0.44) at Pt3, +43.5 (asymmetry 0.47) at Pt4, +7.76 (asymmetry 0.14) at Pt5, +15.0 (asymmetry 0.91) at Pt6, +44.2 (asymmetry 0.38) at Pt7 and +42.4 (asymmetry 0.46) at Pt8. That isn't given as a value, since it's what is left of large parts that cancel, on which our codes have disagreed.", "In 10²¹ V/m², Vzz comes out as +0.4 (asymmetry 0.16) at Si3. That isn't given as a value, since it changes much with the k-points.", "At P1, a coarser mesh of k-points changes the gradient by 5%.", "At P2, a coarser mesh of k-points changes the gradient by 11%.", "By Löwdin's projections, P1's p orbital along the axis of Vzz holds 1.21 electrons, and the two across it 1.30 each on average; P2's p orbital along the axis of Vzz holds 1.21 electrons, and the two across it 1.30 each on average. These counts move charge from anions to cations, so they compare only between sites with like neighbours, and to about 0.03 electron. In our tests an imbalance of under 0.2 electron followed the gradient poorly.", "At Si1, Si2 and Si4, a coarser mesh of k-points may change the gradient by up to a quarter, or by 0.04 × 10²¹ V/m² where it is small.", "Where the asymmetry is near 1, Vzz's sign and axis say little.", "The remaining notes are on the crystal's structure and ground state.", "The crystal's relaxation began in space group I-4m2 with 9 atoms in the primitive cell, and didn't keep that symmetry.", "Against the structure on which the magnetic orders were first compared, the lowest one's relaxation shifts atoms by up to 0.18 Å."]}, "run_times": {"this_property": ["r²SCAN single point with electric field gradients, with its SCF unconverged, 3 runs (18 atoms, spin-polarised): from 8.1 min to 18 min (both of those: 288 k-points) on 16 vCPUs (AMD EPYC), summing to 41 min.", "r²SCAN single point with electric field gradients, 2 runs (18 atoms, spin-polarised): 9.1 min (288 k-points) and 43 min (600 k-points) on 32 vCPUs.", "r²SCAN single point, with its SCF unconverged (18 atoms, 288 k-points, spin-polarised): 9.3 min on 16 vCPUs (AMD EPYC).", "r²SCAN single point (18 atoms, 288 k-points, spin-polarised): 9.7 min on 32 vCPUs (AMD EPYC).", "Together these used 47 vCPU-hours."]}}